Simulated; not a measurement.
{"formula": "La10Se19", "space_group": "P4_2/n", "property": "point defect", "of": {"defect": "Cl on Se's site", "site": ["Se", "2a", 0.25, 0.25, 0.25]}, "method": {"name": "HSE06 supercell at one k-point, with the atoms held where r²SCAN+rVV10 left them after a search in PBEsol, and corrected for its size", "program": "VASP 6.6.1, with our DFT code for the band gap and the permittivities, and pydefect 0.10.1 for the correction"}, "notes": ["Charges from +1 to −1 were calculated, in a supercell of 58 atoms whose images lie 9.5 Å apart. There, at one mean-value k-point, away from Γ, VASP relaxed twelve defect structures with PBEsol, and then, with r²SCAN+rVV10, the best at each charge that the defect held. A relaxation stops, often at its first step in the second functional, once it is predicted to gain under 4 meV more in the first or 8 meV in the second, and that gain is counted. One that runs out of steps may have up to 50 meV left. The size correction (after Kumagai and Oba) uses a static permittivity of 16 to 29 by axis. Of three sites it is on the one that is lowest at a charge of +1, by 0.18 and 0.38 eV in PBEsol. Its other charges were started only there, and on another site its levels may differ. Of the six sites that Se has, only three were calculated.", "Only the nearest neighbours are listed, so longer bonds may be left out.", "A shallow level's depth isn't the hybrid's own, since the model takes its mass and permittivity from the study in r²SCAN."], "caution": "The crystal's structure or ground state is in some doubt; see the notes after the results.", "structure": {"origin_choice": 2, "cell": {"a": 9.462, "c": 17.107}, "sites": [["La", "4e", 0.75, 0.25, 0.1153], ["La", "8g", 0.043, 0.1528, 0.3795], ["La", "8g", 0.0543, 0.1482, 0.8964], ["Se", "2a", 0.25, 0.25, 0.25], ["Se", "4e", 0.75, 0.25, 0.4341], ["Se", "8g", 0.028, 0.6786, 0.2504], ["Se", "8g", 0.0486, 0.1522, 0.0736], ["Se", "8g", 0.0525, 0.1488, 0.5631], ["Se", "8g", 0.0708, 0.6145, 0.7492]], "relaxed_in": "r²SCAN+rVV10", "starting_structure": "a calculated one from the Materials Project"}, "values": {"host_band_gap_eV": 1.05, "stable_charges": [1, 0], "transition_levels": [{"charges": "+1/0", "above_valence_band_eV": 1.04, "below_conduction_band_eV": 0.01, "kind": "shallow donor"}]}, "ground_state": {"method": "r²SCAN+rVV10", "program": "our DFT code", "energy_above_hull_meV_per_atom": 0, "magnetic_order": "none"}, "notes_on_the_results": {"notes": ["VASP then ran HSE06 on two of the defect's structures and on the perfect cell, with the atoms held. Those are the states that were stable in r²SCAN or might become so, and the hybrid hasn't tested any other charge. The valence-band top is the perfect cell's highest level, moved by r²SCAN's step from its k-point to the true top, and the gap of 1.0 eV is HSE06's by our DFT code.", "As the Fermi level rises through the gap, the defect's charge goes from +1 to 0. (+1/0) is shallow: no deeper state of its electron was found, and a hydrogen-like model with a calculated band mass of 0.43 free-electron masses binds it by roughly 0.01 eV. No negative state was found to be stable in the gap.", "Counting from the valence-band top, the study from r²SCAN+rVV10's energies, in the same gap, has (+1/0) shallow, about 0.01 eV from the conduction-band bottom by a hydrogen-like model.", "At a charge of +1, it has 4 La at 3.10 to 3.13 Å and 8 Se at 3.36 to 3.65 Å, where Se had 4 La at 3.10 Å and 8 Se at 3.29 to 3.69 Å.", "Much of the conduction-band bottom lies on La, whose 4f levels r²SCAN+rVV10 misplaces, so the defect's levels are less sure than usual. At a charge of −1 the extra electrons spread widely from each of the search's usual starting structures that settled in PBEsol, whose conduction band lies too low. So four distorted starting structures were relaxed again at a k-point where that band lies 0.37 eV higher. The lowest structure that kept those electrons localised wasn't the best at that charge back at the usual k-point. A DX centre isn't ruled out.", "The remaining notes are on the crystal's structure and ground state.", "At its size, the gap in r²SCAN+rVV10 is typically 20 to 40% too narrow, by our tests, and can be under half the real one."], "on_the_method": {"known_error": "Twenty donors' levels were 0.13 eV from measured ones on average, but the eight deeper than 0.1 eV were 0.3 off and the worst 1.2."}}, "run_times": {"this_property": ["Our DFT code, r²SCAN single point, 2 runs (58 atoms): 16 s (8 k-points) and 30 s (36 k-points) on 16 vCPUs (AMD EPYC).", "Our DFT code, r²SCAN single point with band energies, 6 runs (58 atoms, 18 k-points): from 30 s (bands at 4 k-points) to 71 s (bands at 25 k-points) on 16 vCPUs, summing to 5.2 min.", "Our DFT code, HSE06 single point with band energies (58 atoms, 4 k-points, bands at 2 k-points): 34 min on 32 vCPUs (AMD EPYC).", "Our DFT code, r²SCAN DFPT Γ-point phonons, permittivity and Born charges with their ground state (58 atoms, 18 k-points, further k-points of its own for the field's response): 15 min on 16 vCPUs (AMD EPYC).", "pydefect, finite-size charge corrections, 14 runs: 2 to 3 s each on 4 vCPUs, summing to 38 s.", "Its runs, timed or not, include those on the perfect crystal, and the semilocal search for the defect's structures."]}}